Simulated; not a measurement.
{"formula": "Cu18Ga", "space_group": "R-3", "property": "relaxed structure and formation energy", "method": {"name": "r²SCAN", "program": "dft", "known_error": "On alloys and other crystals with few anions or none in our tests, it missed measured formation enthalpies by 0.05 eV per atom and volumes by 1.5% on average. Its competing phases and elements may have used any of our builds. Put on one zero, their energies agreed within 0.13 meV per atom in nine of ten, but about one magnetic run in fifty ended in another state."}, "notes": ["A learned potential took the relaxation's first steps, and DFT finished it. No distortion of lower symmetry was looked for, except any that an order of spins or orbitals brings, so the crystal may be unstable against one.", "The hull is built from a list of measured and predicted phases of these elements, in the same method. Most of those were relaxed by a learned potential and then loosely by DFT, which in a few left the potential's cell as it was.", "In our tests the cohesive energies of 22 transition metals missed by 0.4 eV per atom on average, and a compound carries its elements' errors in proportion.", "The states at the Fermi level are averaged over about 0.1 eV.", "A label such as Cu1 counts that element's sites, in the structure's order.", "The formation energy is relative to fcc Cu and α-Ga.", "Our list of phases has no other structure of this formula, so none was compared."], "values": {"formation_energy_eV_per_atom": -0.021, "energy_above_hull_meV_per_atom": 2, "cohesive_energy_eV_per_atom": 3.86, "band_gap_eV": 0.0, "states_at_fermi_level_per_eV_per_atom": 0.29, "unenhanced_sommerfeld_coefficient_mJ_per_K2_per_mol_of_atoms": 0.69, "density_g_per_cm3": 9.15, "volume_Å3_per_atom": 11.59, "magnetic_order": "none", "dimensions_of_bonding": 3, "is_polar": false, "nearest_neighbours_Å": {"Cu–Cu": 2.52, "Cu–Ga": 2.55}, "neighbours": {"Cu1": "11 Cu at 2.52 to 2.56 Å and 1 Ga at 2.56 Å [cuboctahedron]", "Cu2": "12 Cu (4 at 2.53, 7 at 2.54 and 1 at 2.55 Å) [cuboctahedron]", "Cu3": "11 Cu at 2.52 to 2.56 Å and 1 Ga at 2.55 Å [cuboctahedron]", "Ga": "12 Cu (6 at 2.55 and 6 at 2.56 Å) [cuboctahedron]"}, "lowest_mixture_of_other_formulas": [{"formula": "Cu", "share_of_atoms": 0.684}, {"formula": "Cu5Ga", "space_group": "P-62m", "share_of_atoms": 0.316, "formation_energy_eV_per_atom": -0.075, "structure_is_by_analogy": true}], "energy_above_that_mixture_meV_per_atom": 2}, "structure": {"cell": {"a": 11.072, "c": 6.222}, "sites": [["Cu", "18f", 0.0175, 0.1411, 0.6645], ["Cu", "18f", 0.0354, 0.2814, 0.3331], ["Cu", "18f", 0.0687, 0.561, 0.6664], ["Ga", "3a", 0, 0, 0]], "relaxed_in": "r²SCAN", "before_relaxation": {"source": "a guess, made by putting other elements into another crystal's structure, and relaxing or resizing it with learned potentials", "space_group": "R-3", "cell": {"a": 11.082, "c": 6.232}, "sites": [["Cu", "18f", 0.0175, 0.1409, 0.665], ["Cu", "18f", 0.0353, 0.281, 0.3326], ["Cu", "18f", 0.0691, 0.5612, 0.6665], ["Ga", "3a", 0, 0, 0]]}}, "notes_on_the_results": {"notes": ["The relaxed crystal is itself among the listed phases, one built by analogy with a form of Pd₁₂Cu₆Ga.", "No lower state came from starting with parallel spins."]}, "run_times": {"relaxation_and_ground_state": ["The learned potential PET-MAD, first guess at the structure, which DFT may not use (19 atoms): 19 s on 4 vCPUs (AMD EPYC).", "r²SCAN single point, 2 runs (19 atoms): 24 s (54 k-points, spin-polarised) and 24 s (175 k-points, light settings) on 4 vCPUs (Intel Xeon).", "r²SCAN single point, 3 runs (19 atoms): from 14 s (175 k-points, spin-polarised, light settings) to 39 s (1,080 k-points) on 16 vCPUs (Intel Xeon), summing to 68 s.", "r²SCAN relaxation (19 atoms, 200 k-points, 6 steps): 25 s on 16 vCPUs (Intel Xeon).", "r²SCAN single point with band energies (19 atoms, 224 k-points, bands at 192 k-points): 51 s on 16 vCPUs (Intel Xeon).", "Together these used 43 vCPU-minutes."]}}